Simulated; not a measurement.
{"formula": "CaNi4C", "space_group": "P6/mmm", "property": "magnetic ground state among collinear orders", "method": {"name": "r²SCAN", "program": "dft", "known_error": "On metals of V to Ni other than oxides and halides in our tests, it told rightly whether a magnet has a net moment or is an antiferromagnet in 82 of 96, made strong magnets' net moments 14% too large on average, and gave moments to 13 of 22 that have no magnetic order. Its competing phases and elements may have used any of our builds. Put on one zero, their energies agreed within 0.13 meV per atom in nine of ten, but about one magnetic run in fifty ended in another state."}, "notes": ["The moments are spins alone, and a site's is that within a sphere whose radius is about 0.4 of its atom's shortest bond.", "A label such as Ni1 counts that element's sites, in the structure's order.", "Plain r²SCAN's moments in the antiferromagnetic metals that we tested were about right where the measured ones are large, but 1 to 2 μB too high where those are about 2 μB or less. Plain r²SCAN also gives moments, small or large, to many metals that have no magnetic order."], "caution": "Some of these results are doubtful; see the notes after them.", "structure": {"cell": {"a": 5.014, "c": 6.62}, "sites": [["Ca", "1a", 0, 0, 0], ["Ca", "1b", 0, 0, 0.5], ["Ni", "2c", "1/3", "2/3", 0], ["Ni", "6i", 0.5, 0, 0.3053], ["C", "2d", "1/3", "2/3", 0.5]], "relaxed_in": "r²SCAN", "starting_structure": "a calculated one, made by putting other elements into a structure from the Materials Project or the Crystallography Open Database and relaxing it with the learned potential PET-OMat"}, "values": {"magnetic_order": "antiferromagnetic", "kind_of_order_is_decided_in_this_method": true, "net_moment_μB_per_formula_unit": 0.0, "site_moments_μB": {"Ni1": [0.33, -0.33], "Ni2": [0.13, -0.13]}, "list_of_orders": [{"order": "the ground state's order (spins opposed in none of the Ni1–Ni1 pairs at 2.89 Å and all at 6.62 Å)", "energy_meV_per_magnetic_atom": -1.8}, {"order": "spins opposed in 1/3 of the Ni1–Ni1 pairs at 2.89 Å and all at 6.62 Å (0.2 μB on Ni)", "energy_meV_per_magnetic_atom": -0.6}, {"order": "parallel spins (0.1 μB on Ni)", "energy_meV_per_magnetic_atom": 0}, {"order": "no moments", "energy_meV_per_magnetic_atom": 1.2}]}, "ground_state": {"method": "r²SCAN", "program": "dft", "energy_above_hull_meV_per_atom": 20}, "notes_on_the_results": {"notes": ["By their coarse meshes of k-points, the list's energies can be several meV off.", "Spins are parallel out to 5.79 Å, and opposed in all of the Ni1–Ni1 pairs at 6.62 Å and in all at 7.22 Å. The spins form alternating (001) layers, 6.6 Å apart. Only some starts reach its moments, and DFT often gives such a metal moments that the real one lacks, so this one's may not be real.", "This is the lowest state found from nine collinear starts. The list's distances and energies, per magnetic atom, are from rougher runs with fewer k-points, on the structure relaxed from parallel spins. With the two compared states relaxed and with the full k-points, this state lies 4.3 meV per magnetic atom below the state without moments. The atoms that count as magnetic here are 1/4 of the Ni."]}}